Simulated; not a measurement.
{"formula": "C6H9N7O3", "space_group": "P-1", "property": "refractive index and optical absorption", "method": {"name": "r²SCAN+rVV10 by independent particles, moved to HSE06's gap, without excitons, local fields, phonons or spin–orbit coupling", "program": "dft", "known_error": "In our tests on three crystals of molecules or rare-gas atoms the refractive index was 6 to 9% too high, partly because their relaxed cells are denser than the measured ones."}, "notes": ["Local fields, which are strong in a molecule or a molecular ion, would lower the index most along its bonds, and can halve the birefringence, though they hardly changed a carbonate's.", "The onsets rest on HSE06's gap, which is too narrow in such crystals, and leave out excitons, which lower a real edge and so take back much of that error, or reverse it. In our two tests, that gap lay 0.3 and 0.4 eV above the measured edge of absorption.", "Coordinates of k are in the reciprocal axes of the conventional cell.", "The remaining notes are on the crystal's structure and ground state.", "In a crystal of molecules, the gap in r²SCAN+rVV10 was typically 35 to 45% narrower than by G₀W₀ in our tests."], "values": {"refractive_index_at_long_wavelengths": 1.77, "electronic_permittivity": 3.12, "refractive_index_at_589_nm": 1.82, "refractive_index_at_589_nm_by_polarisation": {"at 48° from b": 1.5, "at 38° from c": 1.82, "at 47° from a": 2.1}, "birefringence_at_long_wavelengths": 0.517, "birefringence_at_589_nm": 0.596, "abbe_number": 16, "onset_of_direct_absorption_at_1_per_μm_eV": 3.5, "onset_above_band_gap_eV": 0.24, "onset_of_direct_absorption_at_10_per_μm_eV": 3.56, "direct_absorption_at_589_nm_per_μm": 0, "efficiency_of_an_ideal_solar_cell_0.5_μm_thick_by_direct_absorption_percent": 1.3}, "structure": {"cell": {"a": 5.056, "b": 8.803, "c": 10.191, "alpha": 86.82, "beta": 82.25, "gamma": 86.02}, "sites": [["C", "2i", 0.0544, 0.2833, 0.0006], ["C", "2i", 0.2346, 0.0655, 0.343], ["C", "2i", 0.2906, 0.2702, 0.7528], ["C", "2i", 0.3832, 0.3675, 0.8474], ["C", "2i", 0.4083, 0.1675, 0.402], ["C", "2i", 0.4163, 0.2687, 0.6115], ["H", "2i", 0.0361, 0.1202, 0.3383], ["H", "2i", 0.0931, 0.6268, 0.7301], ["H", "2i", 0.1616, 0.5978, 0.5808], ["H", "2i", 0.2108, 0.9582, 0.4007], ["H", "2i", 0.3235, 0.042, 0.2422], ["H", "2i", 0.3047, 0.5485, 0.2778], ["H", "2i", 0.3567, 0.4825, 0.1151], ["H", "2i", 0.4134, 0.2806, 0.3527], ["H", "2i", 0.3875, 0.8819, 0.5979], ["O", "2i", 0.0578, 0.5602, 0.6617], ["O", "2i", 0.2915, 0.1846, 0.54], ["O", "2i", 0.3851, 0.6628, 0.4289], ["N", "2i", 0.0155, 0.8109, 0.0893], ["N", "2i", 0.113, 0.7362, 0.8883], ["N", "2i", 0.0945, 0.1812, 0.7862], ["N", "2i", 0.2278, 0.8889, 0.0329], ["N", "2i", 0.2545, 0.3739, 0.9709], ["N", "2i", 0.2788, 0.842, 0.9139], ["N", "2i", 0.4083, 0.5497, 0.1853]], "relaxed_in": "r²SCAN+rVV10", "starting_structure": "a measured one from the Crystallography Open Database"}, "ground_state": {"method": "r²SCAN+rVV10", "program": "dft", "energy_above_hull_meV_per_atom": 277, "magnetic_order": "none"}, "notes_on_the_results": {"notes": ["Every transition is moved up by 0.87 eV, which makes the least direct gap 3.34 eV, as in HSE06. The band gap in HSE06 is 3.26 eV, and without phonons nothing is absorbed between the two.", "The transition across r²SCAN+rVV10's least direct gap, at the zone-boundary point k = (0, 0.5, 0.5), is forbidden or nearly so: its Kane energy 2|p|²/m is under 0.01 eV. The first transition at that point whose mean Kane energy is 1 eV or more lies 1.64 eV higher.", "Some polarisation reaches 1 per μm at 3.47 eV, and each has done so by 4.14 eV. But they don't all reach it at once until 4.71 eV.", "Up to 10 eV, the mean ε₂, smoothed by 0.1 eV, has 5 peaks, of which the lowest in energy and the most prominent are 2.0 at 3.7 eV, 3.6 at 5.2 eV, 1.3 at 6.7 eV and 2.1 at 7.3 eV.", "The remaining notes are on the crystal's structure and ground state.", "Its volume ends 8% smaller than in the measured structure from which it began. The calculation leaves out thermal and zero-point expansion."]}, "run_times": {"this_property": ["HSE06 single point with band energies (50 atoms, 30 k-points, bands at 7 k-points): 18 s on 32 vCPUs (AMD EPYC).", "r²SCAN+rVV10 single point with independent-particle optics (50 atoms, 48 k-points, 12-point k-mesh for the optics, 200 bands, k·p interpolation between the k-points): 32 s on 16 vCPUs (Intel Xeon).", "r²SCAN+rVV10 single point with independent-particle optics (50 atoms, 48 k-points, 1 k-point for the optics, 64 empty bands): 20 s on 16 vCPUs (AMD EPYC).", "Together these used 23 vCPU-minutes."]}}